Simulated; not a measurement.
{"fragment": "OH", "formula": "HO", "covered_by": "Cl*, 7 in the cell, or 7.0 a nm²", "face": "Rh(111)", "about": "Part of a network of reactions for the thermal atomic layer deposition of Rh on itself. The slab was cut from the crystal at rev-vdW-DF2's lattice (a = 3.811 Å), and is 6.6 Å thick, with its lowest 50% of atoms held. In rev-vdW-DF2's tests of this slab with Cl, CO and an adatom, a finer k-mesh than the energies' moved an energy of adsorption by up to 0.01 eV (0.6%), a wider cell (where the site was the same) by 0.04 eV (2.1%), and more held layers by 0.06 eV (3.0%), where the percentages are of those energies' mean size. The clean slab has no moment in rev-vdW-DF2, but r²SCAN+rVV10 has a magnetic state that is 3 meV an atom lower, which isn't used.", "method": "Plane-wave PAW DFT in our DFT code. rev-vdW-DF2 made the structures and vibrations, from starts that learned potentials proposed, and r²SCAN+rVV10, optB88-vdW and RPBE are single points on those structures. optB88-vdW is close kin to rev-vdW-DF2, so their agreement shows little. RPBE has no dispersion, so it binds large fragments too weakly, to the slab and to each other. A star marks what is adsorbed. Energies are electronic, with no zero-point energy unless they say so. PET-MAD ran with D3 dispersion. The slab is Rh64, with its lowest 32 atoms held, in a cell of 1.01 nm² by 22.5 Å, with a dipole correction. Its k-mesh is 2×2 shifted for structures and 3×3 shifted for energies, which are extrapolated from a Gaussian smearing of 0.2 eV. Each energy had a search for lower electronic states. rev-vdW-DF2's also tested for a magnet, and the other methods have spin only where it found one. In a bond or a structure the slab's atoms are marked (s) and the layer's (l), and z is from the slab's highest atom under the layer alone. Atoms count as bonded within 1.22 times the sum of their covalent radii plus 0.1 Å, and hollows of different stacking aren't told apart. Wavenumbers are with the slab held still, so by the reduced mass the stretch of a bond to one of its atoms is too low, by up to about half where that atom is much the lighter. The layer is held still too, so the stretch of a heavy atom's bond to one of its light atoms can be several times too low. The layer's copies are spectators, and whatever the equation names is added to them. Every structure has that same count, which stay whole on the slab but are arranged anew, and its energy is taken against the layer alone, as its own search arranged it, which needn't be the lowest way. What is added can squeeze the spectators into the rest of a small cell, which can cost more than on a wide face at this coverage. Only a metal atom that is added, bare or in a complex, may bond to spectators, and not if one of its ligands is their like. Any other bond to one counts as another species, and so as another step. Whether such a layer would form, or last at a process's temperature, isn't tested here.", "the_layer_alone_in_rev-vdW-DF2": {"copies_by_their_bonds": {"Cl to 2 Rh": 5, "Cl to 3 Rh": 2}}, "known_errors": ["Against 9 binding energies of H, O and small molecules on Ru, Rh and Ir, derived from measurements, the mean absolute error was 0.33 eV (29% of the mean size) in rev-vdW-DF2, 0.49 (43%) in r²SCAN+rVV10, 0.33 (29%) in optB88-vdW and 0.29 (25%) in RPBE. In rev-vdW-DF2, all of them were too strong. RPBE's error is mostly that of NH₃ and two alkanes, which it binds too weakly or not at all. In rev-vdW-DF2, 7 differences between them of over 0.2 eV (0.61 on average) were 25% off, and 100% had the right sign. So rev-vdW-DF2 missed our pass mark (0.2 eV and 25%, with differences under 50% off and 85% right in sign). Trends between faces are barely tested. No measured case had a halogen, a precursor or a large ligand, or was on Mo or a compound.", "That check is of clean faces. Among spectators only two values were checked, water's binding among O on Ru and CO's barrier to burning among O on Rh (with 0.44 of a layer, against the measured 0.5), and the mean absolute error was 0.18 eV (20% of the mean size) in rev-vdW-DF2, 0.33 (37%) in r²SCAN+rVV10, 0.18 (21%) in optB88-vdW and 0.27 (30%) in RPBE. These are too few for a pass.", "A lower arrangement may exist. A fragment that is no step's reactant has seldom had such a start.", "Of 161 random states and tops on covered faces, a search twice as long from another seed found one lower by over 0.1 eV for 29 (18%), by 1.12 eV at most, and only a higher one for 25. It found one for 1 of the 2 that had none.", "In 14 random cases with no spin in the narrower cells, VASP's r²SCAN+rVV10 gave the saddles' heights over their two ends within 0.008 eV of this program's on average (1.0% of their mean size), and 0.04 eV at worst."], "search": "The learned potential PET-MAD relaxed 72 starts, and then 32 changes to the lowest. Some were set aside, as it bonded to a spectator (14 starts). Another learned potential relaxed the lowest again. DFT relaxed 5 of the proposed structures.", "reaction": "H2O(g) → OH* + 0.5 H2(g)", "its_energy_eV": {"covered": {"rev-vdW-DF2": 0.61, "r²SCAN+rVV10": 0.59, "optB88-vdW": 0.53, "RPBE": 1.13, "range": "0.60 eV, 84% of their mean size (0.08 eV without RPBE)", "signs": "agree"}, "clean": {"rev-vdW-DF2": -0.02, "r²SCAN+rVV10": -0.18, "optB88-vdW": -0.05, "RPBE": 0.53}}, "rise_from_the_clean_face_eV": {"rev-vdW-DF2": 0.62, "r²SCAN+rVV10": 0.77, "optB88-vdW": 0.58, "RPBE": 0.6, "range": "0.19 eV, 30% of their mean size (0.19 eV without RPBE)", "signs": "agree"}, "in_rev-vdW-DF2": {"bonded": "O to 2 Rh", "bonded_on_the_clean_face": "O to 3 Rh", "bonds_to_the_slab_Å": {"O1–Rh(s)": [2.07, 2.09]}, "own_bonds_Å": {"O1–H2": 1.0}, "bader_charge_e": -0.38, "bader_charges_e": {"O1": -0.95, "H2": 0.57}, "work_function_eV": {"the_layer_alone": 5.65, "with_it": 5.85}, "wavenumbers_cm-1": "263 270 437 811 864 3150", "to_the_nearest_spectators_Å": ["H2–Cl(l) 2.03", "O1–Cl(l) 3.13", "O1–Cl(l) 3.37"], "structure_Å": "O1 0.00 0.00 1.59; H2 -0.02 0.84 2.13; Rh(s) -1.31 0.30 -0.01; Rh(s) 1.29 0.28 -0.01; Cl(l) -0.18 2.86 2.33; Cl(l) 1.21 -2.87 1.84; Cl(l) -3.25 -0.82 1.97"}, "run_times": ["a search for a fragment's layers with the learned potential PET-MAD (80 atoms): 1,320 s on 16 vCPUs (AMD EPYC).", "anneals by molecular dynamics, and relaxations with a learned potential, and not DFT (71 atoms): 82 s on one shared H100.", "relaxations with a learned potential, and not DFT, 2 runs (71 to 73 atoms): 2 s each on one shared H100.", "rev-vdW-DF2 relaxation of a slab in our DFT code, 9 runs (71 to 73 atoms): 32 to 193 s each on 16 vCPUs (AMD EPYC, Intel Xeon).", "rev-vdW-DF2 single point on a slab in our DFT code, with a search for lower electronic states, 3 runs (71 to 73 atoms): 17 to 548 s each on 16 vCPUs (AMD EPYC, Intel Xeon).", "a search for a fragment's poses with the learned potential PET-MAD (66 atoms): 67 s on 16 vCPUs (AMD EPYC).", "a search for a fragment's poses among spectators with the learned potential PET-MAD (73 atoms): 317 s on 16 vCPUs (AMD EPYC).", "r²SCAN+rVV10 single point on a slab in our DFT code, with a search for lower electronic states, 2 runs (71 to 73 atoms): 145 to 270 s each on 16 vCPUs (AMD EPYC, Intel Xeon).", "optB88-vdW single point on a slab in our DFT code, with a search for lower electronic states, 2 runs (71 to 73 atoms): 63 to 102 s each on 16 vCPUs (AMD EPYC, Intel Xeon).", "RPBE single point on a slab in our DFT code, with a search for lower electronic states, 2 runs (71 to 73 atoms): 42 to 215 s each on 16 vCPUs (AMD EPYC, Intel Xeon).", "rev-vdW-DF2 force constants of an adsorbate by finite differences in our DFT code (73 atoms): 386 s on 16 vCPUs (Intel Xeon)."]}